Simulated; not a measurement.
{"formula": "RbYTe4", "space_group": "P4/nbm", "property": "effective masses", "method": {"name": "r²SCAN+rVV10 without spin–orbit coupling or phonons, as the bare bands' conductivity masses, averaged over each edge's carriers at 300 K", "program": "The DFT code and BoltzTraP2 26.3.1"}, "notes": ["A carrier's mass is the harmonic mean over directions.", "The distance to the next band is the least at one k-point, among the states within 0.1 eV of the edge.", "Spin–orbit coupling on its heavy atoms can change the masses markedly.", "Coordinates of k are in the reciprocal axes of the conventional cell."], "caution": "Some of these results are doubtful; see the notes after them.", "values": {"electron_mass_mₑ": 0.6, "electron_masses_by_direction_mₑ": {"in the ab plane": 0.41, "along c": 5.8}, "electron_density_of_states_mass_mₑ": 2.6, "effective_density_of_conduction_states_at_300_K_per_cm3": 1.1e+20, "conduction_bottom_at": "near k = (0.29, 0.29, 0)", "distance_to_the_next_conduction_band_eV": 0.18, "hole_mass_mₑ": 0.39, "hole_masses_by_direction_mₑ": {"in the ab plane": 0.26, "along c": 39}, "hole_density_of_states_mass_mₑ": 0.88, "effective_density_of_valence_states_at_300_K_per_cm3": 2.1e+19, "valence_top_at": "Γ", "distance_to_the_next_valence_band_eV": 0.73}, "structure": {"origin_choice": 2, "cell": {"a": 6.848, "c": 8.968}, "sites": [["Rb", "2a", 0.25, 0.25, 0], ["Y", "2b", 0.25, 0.25, 0.5], ["Te", "8m", 0.1055, 0.8945, 0.2965]], "relaxed_in": "r²SCAN+rVV10", "starting_structure": "a calculated one from the Alexandria database"}, "ground_state": {"method": "r²SCAN+rVV10", "program": "dft", "energy_above_hull_meV_per_atom": 0, "magnetic_order": "none"}, "notes_on_the_results": {"notes": ["The gap of these bands, 0.35 eV, is well under HSE06's with spin–orbit coupling, 0.64, so a light band's mass is probably too light.", "The remaining notes are on the crystal's structure and ground state.", "In r²SCAN+rVV10, a gap as narrow as this crystal's is often half the real one, or less."], "on_the_method": {"known_error": "These bands' gap is far from HSE06's, which our tests don't cover, and a light band's mass can then be off by a factor of two or more."}}, "run_times": {"this_property": ["r²SCAN+rVV10 single point with band energies, 6 runs (12 atoms, 64 k-points): from 11 s (bands at 24 k-points) to 41 s (bands at 320 k-points) on 16 vCPUs (Intel Xeon), summing to 2.8 min.", "r²SCAN+rVV10 single point with band energies (12 atoms, 64 k-points, bands at 1 k-point): 15 s on 4 vCPUs (Intel Xeon).", "BoltzTraP2, band interpolation and Boltzmann transport (12 atoms, 5 bands, 624 irreducible k-points): 7 s on 4 vCPUs (AMD EPYC).", "Together these used 47 vCPU-minutes."]}}